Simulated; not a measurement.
{"formula": "VF4", "space_group": "P2_1/c", "property": "relaxed structure and formation energy", "method": {"name": "r²SCAN+U+rVV10 (U = 1 eV on V)", "program": "dft", "known_error": "On oxides and halides with a U in our tests, it missed measured formation enthalpies by 0.03 eV per atom and volumes by 2% on average; but in 131 F-rich crystals, r²SCAN+rVV10, mostly without a U, made every volume smaller than the measured one, by 6% on average. Its competing phases and elements may have used any of our builds. Put on one zero, their energies agreed within 0.13 meV per atom in nine of ten, but about one magnetic run in fifty ended in another state."}, "notes": ["The hull is built from a list of measured and predicted phases of these elements, in the same method. Most of those were relaxed by a learned potential and then loosely by DFT, which in a few left the potential's cell as it was.", "The energies of the metals with a U, and of O₂, F₂ and Cl₂, each have a shift that is fitted to measured formation enthalpies.", "In our tests on fluorides of Cr and Co, the method favoured the metal's higher valence by about 0.2 eV per metal atom, which bears on the energy above the hull.", "A label such as F1 counts that element's sites, in the structure's order.", "The formation energy is relative to V's fitted energy and F₂'s fitted energy.", "In our tests on five chlorides and bromides, the gap in r²SCAN with a U was up to 1.5 eV too narrow. We have tested no fluoride, whose gap may be several eV too narrow.", "r²SCAN+U+rVV10 can choose the wrong magnetic order, or give one to a crystal that really has none.", "A U can give moments to a compound with one d electron that really has none, as it does the metal SrVO₃, and VO₂, whose ions really pair."], "caution": "Some of these results are doubtful; see the notes after them.", "values": {"formation_energy_eV_per_atom": -2.982, "energy_above_hull_meV_per_atom": 0, "band_gap_eV": 2.12, "gap_is_direct": false, "least_direct_gap_eV": 2.15, "density_g_per_cm3": 3.49, "volume_Å3_per_atom": 12.06, "magnetic_order": "antiferromagnetic", "kind_of_order_is_decided_in_this_method": true, "net_moment_μB_per_formula_unit": 0.0, "dimensions_of_bonding": 2, "is_polar": false, "nearest_neighbours_Å": {"V–F": 1.73}, "neighbours": {"V": "6 F (2 at 1.73 and 4 at 1.93 Å) [VF₆ octahedron, uneven bonds]", "F1": "2 V at 1.93 Å (141° apart)", "F2": "1 V at 1.73 Å"}, "shortest_distances_of_other_pairs_Å": {"V–V": 3.63}, "lowest_mixture_of_other_formulas": [{"formula": "V2F7", "space_group": "Imma", "share_of_atoms": 0.6, "formation_energy_eV_per_atom": -3.058, "structure_is_from": "the Materials Project"}, {"formula": "VF5", "space_group": "Pnma", "share_of_atoms": 0.4, "formation_energy_eV_per_atom": -2.775, "structure_is_from": "the Materials Project"}], "energy_above_that_mixture_meV_per_atom": -37}, "measured": ["Measured at an unlisted temperature: a = 5.340 Å, b = 5.170 Å, c = 5.340 Å and β = 119.49° (Angewandte Chemie (German Edition) 102, 426, 1990; COD 1539645). The relaxed volume is 6.0% smaller. In the measured cell, the relaxed fractional coordinates put every atom within 0.25 Å of its measured place.", "Measured: density 3.15 g/cm³ (293 K, pyknometry).", "Measured: formation enthalpy -1404 kJ/mol, or -2.9103 eV/atom (298 K).", "Measured: formation enthalpy -335.4 kcal/mol, or -2.909 eV/atom (298 K).", "Measured: formation enthalpy -1412 kJ/mol (298 K, tabulated standard value).", "Measured: volume 12.83 Å³/atom (diffraction)."], "structure": {"cell": {"a": 5.201, "b": 4.931, "c": 5.333, "beta": 118.1}, "sites": [["V", "2a", 0, 0, 0], ["F", "4e", 0.1055, 0.1879, 0.3516], ["F", "4e", 0.3507, 0.625, 0.6357]], "relaxed_in": "r²SCAN+U+rVV10 (U = 1 eV on V)", "before_relaxation": {"source": "a measured one from the Crystallography Open Database", "space_group": "P2_1/c", "cell": {"a": 5.34, "b": 5.17, "c": 5.34, "beta": 119.49}, "sites": [["V", "2a", 0, 0, 0], ["F", "4e", 0.0745, 0.2024, 0.3307], ["F", "4e", 0.3519, 0.5858, 0.6614]]}}, "notes_on_the_results": {"notes": ["DFT reaches this structure both by itself and after a learned potential has taken the relaxation's first steps. No distortion of lower symmetry was looked for, except any that an order of spins or orbitals brings, so the crystal may be unstable against one.", "Its volume ends 6% smaller than in the measured structure from which it began. The calculation leaves out thermal and zero-point expansion.", "Through its 6 F, V shares corners with 4 V (V–F–V 141°).", "The strongest bonds, judged by their lengths, form layers, and the shortest contact between those is F–F at 2.85 Å.", "Another structure of this formula, one from the Materials Project in space group P2_1/c too but with its atoms arranged differently, lies 16 meV per atom above the crystal.", "Occupations of the d shells' natural orbitals, out of 1 for each spin, with U = 1 eV on V: V, majority 0.98, 0.32, 0.23, 0.22, 0.21 and minority 0.29, 0.21, 0.19, 0.18, 0.09.", "The electrons with a U may settle in several states, and this is the lowest that a search found in this cell.", "The band gap is indirect, from the zone-boundary point k = (0.5, 0, −0.5) to Γ. The least direct gap lies at the zone-boundary point k = (0, 0.5, 0.5). Here k is in the reciprocal axes of the conventional cell."]}, "run_times": {"relaxation_and_ground_state": ["r²SCAN+U+rVV10 single point, 11 runs (10 atoms): from 3 s (96 k-points, light settings) to 23 s (72 k-points, spin-polarised) on 4 vCPUs, summing to 1.7 min.", "r²SCAN+U+rVV10 single point, 9 runs (spin-polarised, light settings): from 5 s (20 atoms, 48 k-points) to 9 s (20 atoms, 45 k-points) on 16 vCPUs, summing to 64 s.", "r²SCAN+U+rVV10 search for the lowest filling of the orbitals, 3 runs (10 atoms, spin-polarised, light settings): from 6 s to 15 s (both of those: 3×3×3 k-mesh) on 4 vCPUs, summing to 36 s.", "r²SCAN+U+rVV10 relaxation, 5 runs (10 atoms, spin-polarised): from 6 s (96 k-points, 2 steps) to 31 s (300 k-points, 7 steps) on 16 vCPUs (AMD EPYC), summing to 73 s.", "r²SCAN+U+rVV10 single point with band energies, 2 runs (10 atoms, 300 k-points, spin-polarised): 13 s (bands at 103 k-points) and 17 s (bands at 250 k-points) on 16 vCPUs (AMD EPYC).", "Together these used 54 vCPU-minutes."]}}